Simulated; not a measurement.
{"formula": "MgHgSe2", "space_group": "Cm", "property": "lattice thermal conductivity", "of": {"temperature_K": 600}, "method": {"name": "the phonons' Boltzmann equation with three-phonon, four-phonon and isotope scattering, and wave-like tunnelling between branches, on forces from r²SCAN+rVV10", "program": "The DFT code, phono3py 4.13 and FourPhonon 1.3, with our own scripts for the force constants", "known_error": "In our tests near 300 K, some in PBEsol, crystals that were too anharmonic for this method or had imaginary modes came out at 0.3 to 4 times the measured value."}, "notes": ["The crystal is taken as perfectly ordered, and any mixing of its elements on one kind of site, as in a solid solution, would usually lower the conductivity, and greatly if their masses differ widely.", "An element's sites are numbered in the order in which the structure lists them.", "Wavevectors q are in the reciprocal axes of the conventional cell.", "The values leave out spin–orbit coupling.", "The remaining notes are on the crystal's structure and ground state.", "Without spin–orbit coupling, a narrow gap in r²SCAN+rVV10 of a compound of Sb, Te, Hg or Tl can be too wide as well as too narrow."], "caution": "Some of these results are doubtful; see the notes after them.", "structure": {"cell": {"a": 7.422, "b": 3.966, "c": 7.361, "beta": 113.04}, "sites": [["Mg", "2a", 0, 0, 0], ["Hg", "2a", -0.0147, 0, 0.4928], ["Se", "2a", 0.2511, 0, 0.8348], ["Se", "2a", 0.625, 0, 0.2738]], "relaxed_in": "r²SCAN+rVV10", "starting_structure": "a calculated one from the Alexandria database"}, "values": {"conductivity_W_per_m_K": null}, "ground_state": {"method": "r²SCAN+rVV10", "program": "dft", "energy_above_hull_meV_per_atom": 58, "magnetic_order": "none"}, "notes_on_the_results": {"notes": ["The conductivity isn't settled, since in displacements as large as thermal motion's at 600 K the cubic forces are 31.9% of the harmonic ones, and we trust force constants of the lattice at rest only up to 30%. The fitted force constants give no imaginary phonon.", "Its phonons' widths are on average 14.4% of their frequencies, where we trust this perturbation theory only up to 8%. Without four-phonon scattering, whose calculated rates are unsure once they are so high, the mean width would be 8.3%. The solution itself came to 0.61 W/(m K), as a mean over directions. That and the figures below may be far off, and count as no values. In our tests, crystals that were too anharmonic mostly came out at 0.4 to 0.9 times their measured conductivities, but CuI at 4 times. The force constants were fitted to the forces in 250 randomly displaced supercells, with Born charges found by perturbation theory with r²SCAN.", "By direction, the solution came to 0.58 W/(m K) along a, 0.53 along b and 0.52 along c, and its principal values are 0.38, 0.53 and 0.92. The lowest lies 30° from c.", "The heat capacity is 1.64 MJ/(m³ K). In displacements as large as classical thermal motion's, the cubic forces are 32% of the harmonic ones. The strongest bonds set that figure, which says little of a loosely held atom. Over all the modes, most of which carry little heat, the phonons' widths are on average 14.4% of their frequencies, and would be 8.3% without four-phonon scattering. Four-phonon collisions make 43% of the scattering of those that carry the heat.", "Half of the heat is carried by phonons below 47 cm⁻¹, and nine tenths below 185, in a spectrum that reaches 303. Half is carried by free paths of over 2.2 nm, in modes that hold 2.7% of the heat capacity. Half is carried by phonons that are faster than 1.6 km/s, and half by those that live longer than 1.4 ps. These medians follow whichever modes still carry the heat, so more scattering can raise them. Those figures are of the mean over directions. In the worst one, half of the heat is carried by modes that hold 0.37% of the heat capacity, and the carriers' velocities have a median component that way of 1.1 km/s, and their lifetimes a median of 3.7 ps. In the best, those are 1.8%, 1.7 km/s and 1.4 ps.", "By frequency, in steps of 25 cm⁻¹ from zero, the shares of the heat are 35, 17, 20, 5, 5, 2, 2, 6 and 3%, with 4% above 225. By branch, counted from the lowest at each wavevector, the first 6 carry 12, 20, 30, 10, 6 and 3%, and the other 6 together 19%.", "These are the 8 modes with the largest shares of the heat on this mesh of 3,762 wavevectors, each with its number of equivalent wavevectors, its frequency, speed and lifetime, and their joint share: branch 3 at q = (0, 0, 1/11), ×2, 20 cm⁻¹, 4.8 km/s, 29 ps, 5.7%; branch 3 at q = (0, 1/19, 0), ×2, 15 cm⁻¹, 3.2 km/s, 17 ps, 1.5%; branch 2 at q = (0, 0, 1/11), ×2, 7 cm⁻¹, 1.8 km/s, 55 ps, 1.5%; branch 3 at q = (1/9, 0, 0), ×2, 24 cm⁻¹, 4.6 km/s, 5.9 ps, 1.2%; branch 3 at q = (1/9, 0, −1/11), ×2, 16 cm⁻¹, 2.6 km/s, 17 ps, 1.2%; branch 1 at q = (1/9, 1/19, −1/11), ×4, 10 cm⁻¹, 1.6 km/s, 27 ps, 1.1%; branch 2 at q = (1/9, 1/19, −1/11), ×4, 12 cm⁻¹, 1.5 km/s, 31 ps, 1.1%; branch 1 at q = (0, 1/19, 1/11), ×4, 9 cm⁻¹, 1.6 km/s, 27 ps, 1.0%. The modes nearest Γ also stand for the longer waves that the mesh misses, so their shares, and those of the lowest frequencies, depend on the mesh. The four-phonon rates are sampled at random, so the lifetime and share of a mode that is scattered mostly that way can be far off.", "It would be 76% higher without four-phonon scattering, the same with one isotope of each element, and the same by relaxation times, which treat every collision as resisting the flow. Tunnelling between modes gives 27% of it, or 0.17 W/(m K), which is left out of the shares of the heat above. Our own correction for the longest sound waves, which phono3py's mesh samples poorly, gives 7% of the conductivity. In grains of 100 nm, whose walls scatter every phonon, it is 0.56 W/(m K), or 92% as much. That includes 0.17 W/(m K) of tunnelling, which was calculated again with the walls' scattering added to the modes' widths. Of the heat in those grains, tunnelling aside, half is carried below 53 cm⁻¹ and nine tenths below 190, and the lowest three branches carry 56%. With tunnelling, the conductivity within such a grain is 0.52 W/(m K) along a, 0.49 along b and 0.45 along c. Tunnelling isn't calculated again for the mean values without four-phonon scattering and with one isotope of each element, but is held at 0.17 W/(m K).", "By the fitted force constants, the lowest optical mode at Γ is 37 cm⁻¹, moving the atoms mostly along a, with 49% of its kinetic energy on Se (45% on Se1), 38% on Hg and 13% on Mg; and the lowest mode of the waves that double the cell, at q = (0, 0, 1/2), is 21 cm⁻¹, moving the atoms mostly along b, with 96% of its kinetic energy on Hg. Under 40 cm⁻¹ the fit can be off by tens of cm⁻¹, and can hide a weak instability. A mode can be low because its atoms are heavy, so these shares needn't show which atom is held most loosely.", "At 600 K its phonons are strongly damped. Heat then also shifts their frequencies, which is left out, and can change the value by a third or more.", "A separate calculation of its harmonic spectrum, by frozen waves, found no imaginary mode at its own wavevectors.", "The remaining notes are on the crystal's structure and ground state.", "Another structure of this formula, one from Alexandria in space group Pmn2_1, lies 24 meV per atom below the crystal."]}, "run_times": {"this_property": ["Drawing of randomly displaced supercells: 2 s on 4 vCPUs (Intel Xeon).", "r²SCAN+rVV10 single point, 98 runs: from 7 s (32 atoms, 9 k-points) to 24 s (32 atoms, 24 k-points) on 16 vCPUs, summing to 19 min.", "r²SCAN+rVV10 single point, 156 runs: from 8 s (16 atoms, 12 k-points) to 41 s (20 atoms, 15 k-points) on 4 vCPUs, summing to 50 min.", "r²SCAN DFPT permittivity and Born charges with their ground state (4 atoms, 240 k-points, 1,183-point k-mesh for the density and further k-points of its own for the field's response): 97 s on 16 vCPUs (AMD EPYC).", "phono3py and FourPhonon, phonon Boltzmann transport with three-phonon scattering and randomly sampled four-phonon processes, after a fit of force constants to given forces (4 atoms, 3,762 three-phonon q-points): 10 min on 16 vCPUs (AMD EPYC).", "Together these used 12 vCPU-hours."]}}